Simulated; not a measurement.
{"formula": "HoNbO4", "space_group": "C2/c", "property": "phonon spectrum", "method": {"name": "harmonic phonons by finite displacements in r²SCAN", "program": "Our DFT code for the forces and phonopy 4.13 for the interpolation, with our own scripts for the force constants and sums", "known_error": "In our tests of r²SCAN on insulators without moments, the highest optical frequency at Γ, without any longitudinal shift, was typically 1.3% from the measured one (91 crystals) and the entropy at 298 K 1.2% (62), with nine in ten within about 6 and 4%, but one soft polar mode was 30% too low."}, "notes": ["The force constants are from frozen waves at 6 distinct wavevectors, on a superlattice that is at least 10 Å across.", "The LO–TO splitting is from Born charges and ε∞ found by perturbation theory in our DFT code with r²SCAN.", "The optical frequencies at Γ are without the shift of the longitudinal modes.", "The sums over the modes are given whether or not the crystal survives to each temperature, and leave out anharmonicity and thermal expansion.", "The sums also lack the part of the 4f electrons that are held in the core.", "An instability between the calculated wavevectors could be missed, as could a weak one to a uniform strain.", "The Debye temperature is that of a Debye spectrum with the same mean frequency, and can lie far from the usual one, which rests on the sound waves.", "The dispersion's lines are in the reciprocal axes of the conventional cell, and run from Γ up to the wave that doubles the primitive cell. A point with * is interpolated, which is least sure for the lowest branches, and can make a real mode imaginary. At ζ = 0 the longitudinal modes have their shift for that direction.", "Wavevectors q are in the reciprocal axes of the conventional cell. After ≡ comes the shortest equivalent one.", "Our tests of these vibrations against measurement had no crystal with a partly filled 4f shell in the core.", "The remaining notes are on the crystal's structure and ground state.", "Ho is calculated as trivalent, with its 4f electrons held in the core, so their moment and levels are left out. Its PAW file is pslibrary's, regenerated with an added f projector that was set by agreement with VASP.", "The gap in r²SCAN is usually too narrow, but the 4f levels that are left out, above all Pr's and Tb's, can really lie inside a wide gap, and make the real one narrower still."], "structure": {"cell": {"a": 7.057, "b": 10.915, "c": 5.078, "beta": 131.96}, "sites": [["Ho", "4e", 0, 0.1283, 0.25], ["Nb", "4e", 0, 0.6088, 0.25], ["O", "8f", 0.162, 0.2888, 0.662], ["O", "8f", 0.2484, 0.4677, 0.2034]], "relaxed_in": "r²SCAN", "starting_structure": "a calculated one from the Materials Project"}, "values": {"has_imaginary_modes": false, "highest_frequency_cm-1": 845, "optical_frequencies_at_gamma_cm-1": [119, 120, 127, 151, 152, 170, 181, 186, 193, 199, 222, 239, 242, 286, 328, 335, 341, 343, 383, 383, 427, 442, 451, 470, 545, 586, 634, 661, 668, 689, 708, 792, 813], "highest_longitudinal_frequency_at_gamma_cm-1": 845, "frequencies_at_zone_boundary_cm-1": {"q = (1, 0, 0) ≡ (0, 1, 0)": [68, 70, 90, 94, 118, 133, 137, 139, 153, 153, 172, 190, 195, 221, 263, 267, 287, 305, 317, 331, 412, 421, 426, 427, 429, 443, 483, 516, 590, 659, 680, 705, 716, 735, 814, 825], "q = (1/2, 1/2, 0)": [68, 102, 106, 116, 124, 150, 158, 166, 172, 174, 176, 212, 214, 215, 235, 269, 285, 312, 325, 360, 377, 377, 412, 431, 444, 447, 481, 492, 614, 642, 644, 668, 730, 788, 811, 812], "q = (1/2, 1/2, 1/2)": [72, 94, 110, 116, 133, 136, 154, 160, 179, 184, 204, 205, 221, 238, 241, 268, 313, 326, 330, 339, 372, 380, 400, 441, 444, 457, 474, 488, 614, 622, 660, 666, 704, 789, 806, 844], "q = (0, 0, 1/2)": [95, 95, 110, 110, 119, 119, 148, 148, 205, 205, 220, 220, 233, 233, 272, 272, 331, 331, 337, 337, 372, 372, 398, 398, 447, 447, 477, 477, 617, 617, 670, 670, 745, 745, 808, 808], "q = (1, 0, 1/2)": [97, 97, 104, 104, 123, 123, 157, 157, 200, 200, 219, 219, 225, 225, 241, 241, 339, 339, 348, 348, 370, 370, 413, 413, 449, 449, 481, 481, 623, 623, 655, 655, 742, 742, 817, 817]}, "dispersion_cm-1": {"(ζ, 0, 0)": {"ζ = 0": [0, 0, 0, 119, 120, 127, 152, 152, 181, 184, 189, 193, 222, 239, 239, 242, 286, 328, 335, 341, 373, 383, 396, 427, 442, 451, 470, 545, 626, 634, 668, 689, 708, 792, 800, 813], "ζ = 1/2*": [65, 81, 113, 123, 130, 149, 155, 162, 169, 174, 180, 206, 213, 232, 234, 261, 269, 315, 329, 364, 367, 411, 418, 418, 431, 451, 478, 491, 621, 630, 654, 664, 742, 778, 807, 817], "ζ = 1": [68, 70, 90, 94, 118, 133, 137, 139, 153, 153, 172, 190, 195, 221, 263, 267, 287, 305, 317, 331, 412, 421, 426, 427, 429, 443, 483, 516, 590, 659, 680, 705, 716, 735, 814, 825]}, "(0, ζ, 0)": {"ζ = 0": [0, 0, 0, 119, 120, 127, 151, 154, 170, 181, 186, 193, 199, 222, 242, 283, 306, 328, 335, 341, 343, 383, 383, 427, 442, 470, 498, 552, 586, 661, 668, 689, 708, 747, 813, 826], "ζ = 1/2*": [40, 44, 81, 107, 115, 121, 144, 145, 163, 175, 176, 190, 197, 226, 245, 283, 304, 311, 317, 334, 367, 404, 407, 427, 441, 461, 491, 534, 587, 659, 675, 701, 707, 743, 813, 826], "ζ = 1": [68, 70, 90, 94, 118, 133, 137, 139, 153, 153, 172, 190, 195, 221, 263, 267, 287, 305, 317, 331, 412, 421, 426, 427, 429, 443, 483, 516, 590, 659, 680, 705, 716, 735, 814, 825]}, "(0, 0, ζ)": {"ζ = 0": [0, 0, 0, 119, 120, 127, 152, 162, 181, 181, 193, 197, 222, 237, 239, 242, 286, 328, 335, 341, 345, 383, 410, 427, 442, 451, 470, 545, 634, 658, 668, 689, 708, 792, 799, 813], "ζ = 1/4*": [60, 65, 112, 115, 132, 132, 151, 165, 180, 183, 201, 218, 223, 235, 241, 275, 289, 318, 336, 341, 360, 375, 412, 428, 434, 457, 460, 506, 624, 660, 665, 668, 710, 787, 807, 810], "ζ = 1/2": [95, 95, 110, 110, 119, 119, 148, 148, 205, 205, 220, 220, 233, 233, 272, 272, 331, 331, 337, 337, 372, 372, 398, 398, 447, 447, 477, 477, 617, 617, 670, 670, 745, 745, 808, 808]}}, "density_of_states": {"bin_width_cm-1": 50, "percent_of_modes": [1, 5, 13, 12, 11, 5, 9, 6, 9, 7, 1, 1, 5, 6, 3, 3, 6]}, "mean_frequency_cm-1": 365, "mean_frequency_by_element_cm-1": {"Ho": 136, "Nb": 266, "O": 447}, "debye_temperature_of_the_mean_frequency_K": 699, "widest_gap_cm-1": 34, "branch_groups": [{"branches": 28, "range_cm-1": [0, 552], "kinetic_energy_percent": {"O": 60, "Ho": 21, "Nb": 18}}, {"branches": 8, "range_cm-1": [586, 845], "kinetic_energy_percent": {"O": 88, "Nb": 11}}], "zero_point_energy_meV_per_atom": 67.8, "vibrational_free_energy_meV_per_atom": {"50 K": 68, "100 K": 66, "200 K": 57, "298 K": 40, "600 K": -47, "1000 K": -217}, "vibrational_entropy_J_per_K_mol_atoms": {"50 K": 1.2, "100 K": 4.9, "200 K": 12.9, "298 K": 19.7, "600 K": 34.6, "1000 K": 46.7}, "isochoric_heat_capacity_J_per_K_mol_atoms": {"50 K": 3.0, "100 K": 8.1, "200 K": 15.1, "298 K": 18.9, "600 K": 23.0, "1000 K": 24.2}, "isochoric_specific_heat_at_298_K_J_per_g_K": 0.352, "mean_on_site_force_constant_N_per_m": {"Ho": 220, "Nb": 600, "O": 226}, "rms_displacement_along_one_axis_at_298_K_Å": {"Ho": 0.064, "Nb": 0.062, "O": 0.081}, "rms_displacement_along_one_axis_at_0_K_Å": {"Ho": 0.03, "Nb": 0.032, "O": 0.055}, "rms_displacement_by_axis_at_298_K_Å": {"Ho": {"a": 0.065, "b": 0.064, "c": 0.066}, "Nb": {"a": 0.062, "b": 0.068, "c": 0.058}, "O": {"a": 0.083, "b": 0.08, "c": 0.083}}}, "measured": ["The measured highest Raman-active phonon that isn't an LO mode is 814 cm⁻¹, at room temperature, by Raman scattering, on a polycrystal (Garg et al., arXiv:1912.07268, 2019).", "A measured frequency includes anharmonicity, which a harmonic one leaves out, and a mode that the measurement doesn't see can lie higher.", "Measured: highest zone-centre phonon 814 cm⁻¹ (fergusonite, monoclinic, powder, Raman)."], "ground_state": {"method": "r²SCAN", "program": "our DFT code", "energy_above_hull_meV_per_atom": 0, "magnetic_order_without_4f_moments": "none"}, "notes_on_the_results": {"notes": ["The zone's boundary is listed only where a wave doubles the cell. The softest mode there has 58% of its kinetic energy on Ho and 32% on Nb, and moves the atoms mostly along a."]}, "run_times": {"this_property": ["Our DFT code, r²SCAN single point, 21 runs (12 atoms, 96 k-points): 12 to 21 s each on 4 vCPUs (AMD EPYC), summing to 6.6 min.", "Our DFT code, r²SCAN single point, 64 runs (24 atoms, 48 k-points): 10 to 17 s each on 16 vCPUs (AMD EPYC), summing to 14 min.", "Our DFT code, r²SCAN DFPT permittivity and Born charges with their ground state (12 atoms, 75 k-points, 144-point k-mesh for the field's response in a reduced basis, 672-point k-mesh for the sum of the electric susceptibility): 2.8 min on 16 vCPUs (Intel Xeon).", "phonopy, phonon spectrum and thermal properties from given force constants (12 atoms): 19 s on 4 vCPUs (Intel Xeon).", "phonopy, phonon density of states from given force constants (12 atoms): 9 s on 4 vCPUs (Intel Xeon).", "phonopy, phonon dispersion from given force constants (12 atoms): 1 s on 4 vCPUs (Intel Xeon).", "Together these used 4.9 vCPU-hours."]}}